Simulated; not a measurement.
{"formula": "W2Mn5SiB2", "space_group": "P4/mbm", "property": "orbital make-up of the electronic states", "method": {"name": "r²SCAN, with Löwdin's projections of the states", "program": "our DFT code", "known_error": "In our tests on 61 crystals, our DFT code and VASP agreed within 0.05 eV on a centre and 1 point on a share nine times in ten, but another choice of orbitals often changes a share by 10 to 60% of itself, and typically moves a centre by 0.1 eV, or by 0.3 for an early metal's d and 0.7 for a metal's p."}, "notes": ["Our DFT code projects the states on free atoms' orbitals, made orthogonal by Löwdin's method, and our own script averages over energy, so counts and shares are approximate.", "A shell's centre is the mean energy of the middle 80% of its filled states, over all its element's atoms, and its marks are the means around their 10% and 90% points. Its count includes its share of the bonds, so a formally empty shell has one too.", "Energies are from the Fermi level, and states are counted down to −12 eV, or −17 for W 5d, Si 3p and B 2p. A shell may have gaps between its marks, so its centre is a mean and needn't be a level. Weight in a distant band can pull a mark far out, and the centre too.", "Densities of states are of both spins, and are converged to about 5%, except beside narrow peaks and in dips. Those at the Fermi level are averaged over about 0.1 eV, so beside a steep edge they take in its tail.", "The rest of the states lies in shells that aren't named, such as most elements' outer s, or in no orbital, as between the atoms. Most metals' empty p shells aren't projected on, so their neighbours' counts and shares take in part of that weight.", "These states are calculated without spin–orbit coupling, which would split W 5d.", "The remaining notes are on the crystal's structure and ground state.", "r²SCAN can give a metal moments that are too large, or that the real one lacks, and can choose the wrong order."], "caution": "The crystal's structure or ground state is in some doubt; see the notes after the results.", "structure": {"cell": {"a": 8.506, "c": 2.933}, "sites": [["W", "4g", 0.1767, 0.6767, 0], ["Mn", "2c", 0, 0.5, 0.5], ["Mn", "8j", 0.0635, 0.2139, 0.5], ["Si", "2a", 0, 0, 0], ["B", "4g", 0.3757, 0.8757, 0]], "relaxed_in": "r²SCAN", "starting_structure": "a calculated one from the Alexandria database"}, "values": {"filled_shells": {"W 5d": {"electrons_per_atom": 4.9, "centre_eV": -3.39, "lower_mark_eV": -6.4, "upper_mark_eV": -1.2}, "Mn 3d": {"electrons_per_atom": 6.0, "centre_eV": -2.38, "lower_mark_eV": -5.2, "upper_mark_eV": -0.6}, "Si 3p": {"electrons_per_atom": 2.9, "centre_eV": -4.65, "lower_mark_eV": -7.6, "upper_mark_eV": -2.0}, "B 2p": {"electrons_per_atom": 2.7, "centre_eV": -4.56, "lower_mark_eV": -7.0, "upper_mark_eV": -2.2}}, "states_at_the_fermi_level_per_eV_per_atom": 0.5, "mean_states_per_eV_per_atom_in_ranges_from_the_fermi_level": {"−1.5 to 0 eV": 0.8, "−0.3 to 0 eV": 0.62, "0 to 0.3 eV": 0.57, "0 to 1.5 eV": 0.77}, "shares_at_the_fermi_level_percent": {"Mn 3d": 76, "W 5d": 14, "B 2p": 2, "Si 3p": 1, "the rest": 7}, "states_at_the_fermi_level_per_eV_per_atom_of_its_element": {"W 5d": 0.35, "Mn 3d": 0.76, "Si 3p": 0.073, "B 2p": 0.057}}, "ground_state": {"method": "r²SCAN", "program": "our DFT code", "energy_above_hull_meV_per_atom": 148, "magnetic_order": "antiferromagnetic", "kind_of_order_is_decided_in_this_method": false}, "notes_on_the_results": {"notes": ["Within 1.5 eV of the Fermi level the density of states, per eV and atom and averaged over about 0.1 eV, is highest (1.24) at the lower end of that range. Within 1.5 eV of the Fermi level it is lowest (0.50) at the Fermi level.", "The remaining notes are on the crystal's structure and ground state.", "The magnetic order is undecided, since the lowest states are too close to rank with confidence."]}, "run_times": {"this_property": ["Our DFT code, r²SCAN single point with density of states (40 atoms, 96 k-points, 704-point k-mesh for the density of states, spin-polarised): 3.2 min on 16 vCPUs (AMD EPYC)."]}}